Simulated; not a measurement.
{"formula": "MgPd4P2", "space_group": "Cmmm", "property": "Bader charges", "method": {"name": "r²SCAN, with Bader's analysis of the density", "program": "our DFT code", "known_error": "In our tests on over 100 crystals, our DFT code's and VASP's mean charges of an element differed by 0.01 e in the median, and by about 0.3 e at most, in perchlorates, where our DFT code's match a calculation with all the electrons."}, "notes": ["A Bader charge is not an oxidation state: in a salt it's usually smaller, and in an alloy it also counts how the atoms share the space.", "Our own script averages the atoms' charges, and gives any maximum of the density on a bond between two like atoms of a non-metal or metalloid to those atoms.", "Electrons between the atoms, as in an electride, count as an atom's unless the density has a maximum there."], "values": {"mean_charges_e": {"Mg": 1.65, "Pd": -0.33, "P": -0.16}, "mean_basin_volumes_Å3": {"Mg": 6.3, "Pd": 18.1, "P": 14.8}}, "structure": {"cell": {"a": 4.15, "b": 12.418, "c": 4.202}, "sites": [["Mg", "2a", 0, 0, 0], ["Pd", "4i", 0, 0.336, 0], ["Pd", "4j", 0, 0.1698, 0.5], ["P", "4j", 0, 0.4136, 0.5]], "relaxed_in": "r²SCAN", "starting_structure": "a calculated one from the Alexandria database"}, "ground_state": {"method": "r²SCAN", "program": "our DFT code", "energy_above_hull_meV_per_atom": 35, "magnetic_order": "none"}, "run_times": {"this_property": ["Our DFT code, r²SCAN single point with Bader charges (7 atoms, 768 k-points): 24 s on 4 vCPUs (AMD EPYC)."]}}